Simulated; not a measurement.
{"formula": "Rb2K2HgSb2", "space_group": "R-3m", "property": "relaxed structure and formation energy", "method": {"name": "r²SCAN+rVV10", "program": "our DFT code"}, "notes": ["The values with spin–orbit coupling rest on a further run, with no atom moved. All the others leave it out. In our tests on six compounds, our DFT code and VASP differed by 0.01 eV per atom on average in the coupling's effect on the formation energy.", "The hull is built from a list of measured and predicted phases of these elements, in the same method. Most of those were relaxed by a learned potential and then loosely by DFT, which in a few left the potential's cell as it was.", "Our list of phases has no other structure of this formula, so none was compared.", "Without spin–orbit coupling, a narrow gap in r²SCAN+rVV10 of a compound of Sb, Te, Hg or Tl can be too wide as well as too narrow."], "values": {"formation_energy_eV_per_atom": -0.543, "energy_above_hull_meV_per_atom": 0, "cohesive_energy_eV_per_atom": 1.95, "band_gap_eV": 1.17, "gap_is_direct": false, "least_direct_gap_eV": 1.27, "density_g_per_cm3": 3.62, "volume_Å3_per_atom": 45.42, "magnetic_order": "none", "formation_energy_with_spin_orbit_eV_per_atom": -0.556, "band_gap_with_spin_orbit_eV": 1.11, "least_direct_gap_with_spin_orbit_eV": 1.11, "dimensions_of_bonding": 3, "is_polar": false, "nearest_neighbours_Å": {"Hg–Sb": 2.66, "K–Sb": 3.47, "Rb–Sb": 3.74}, "neighbours": {"Rb": "3 Sb at 3.74 Å, 3 Hg at 3.81 Å, 3 K at 4.19 Å and 3 Rb at 4.54 Å", "K": "4 Sb (1 at 3.47 and 3 at 3.68 Å), 3 Rb at 4.19 Å and 3 K at 4.29 Å", "Hg": "2 Sb at 2.66 Å (180° apart) and 6 Rb at 3.81 Å", "Sb": "1 Hg at 2.66 Å, 4 K (1 at 3.47 and 3 at 3.68 Å) and 3 Rb at 3.74 Å"}, "lowest_mixture_of_other_formulas": [{"formula": "K4HgSb2", "space_group": "R-3m", "share_of_atoms": 0.5, "formation_energy_eV_per_atom": -0.543, "structure_is_by_analogy": true}, {"formula": "Rb4HgSb2", "space_group": "R-3m", "share_of_atoms": 0.5, "formation_energy_eV_per_atom": -0.542, "structure_is_from": "OQMD"}], "energy_above_that_mixture_meV_per_atom": -1}, "structure": {"cell": {"a": 6.111, "c": 29.489}, "sites": [["Rb", "6c", 0, 0, 0.3818], ["K", "6c", 0, 0, 0.208], ["Hg", "3a", 0, 0, 0], ["Sb", "6c", 0, 0, 0.0902]], "relaxed_in": "r²SCAN+rVV10", "before_relaxation": {"source": "a calculated one from the Open Quantum Materials Database", "space_group": "R-3m", "cell": {"a": 6.235, "c": 30.018}, "sites": [["Rb", "6c", 0, 0, 0.3875], ["K", "6c", 0, 0, 0.2081], ["Hg", "3a", 0, 0, 0], ["Sb", "6c", 0, 0, 0.0904]]}}, "notes_on_the_results": {"notes": ["DFT reaches this structure both by itself and after a learned potential has taken the relaxation's first steps. No distortion of lower symmetry was looked for, except any that an order of spins or orbitals brings, so the crystal may be unstable against one.", "The formation energy is relative to bcc Rb, bcc K, solid Hg and rhombohedral Sb.", "No moments survive from a start with parallel spins.", "The band gap is indirect, from the zone-boundary point k = (0, 0.5, 1) to Γ. The least direct gap lies at Γ. Here k is in the reciprocal axes of the conventional cell."], "on_the_method": {"known_error": "On compounds with a large volume per atom in our tests, it missed measured formation enthalpies by 0.06 eV per atom and volumes by 1.7% on average. Its competing phases and elements may have used any of our builds. Put on one zero, their energies agreed within 0.13 meV per atom in nine of ten, but about one magnetic run in fifty ended in another state."}}, "run_times": {"relaxation_and_ground_state": ["The learned potential PET-MAD, first guess at the structure, which DFT may not use (7 atoms): 16 s on 4 vCPUs (AMD EPYC).", "Our DFT code, r²SCAN+rVV10 single point, 3 runs (7 atoms): from 4 s (25 k-points) to 8 s (32 k-points, spin-polarised) on 4 vCPUs (AMD EPYC), summing to 20 s.", "Our DFT code, r²SCAN+rVV10 relaxation, 2 runs (7 atoms, 32 k-points): 9 s (5 steps) and 11 s (6 steps) on 4 vCPUs (AMD EPYC).", "Our DFT code, r²SCAN+rVV10 relaxation (7 atoms, 108 k-points, 2 steps): 7 s on 16 vCPUs (AMD EPYC).", "Our DFT code, r²SCAN+rVV10 single point with band energies, 2 runs (7 atoms, 32 k-points): 5 s (bands at 19 k-points) and 8 s (bands at 39 k-points) on 4 vCPUs (AMD EPYC).", "Our DFT code, r²SCAN+rVV10+SOC single point with band energies (7 atoms, 25 k-points, bands at 8 k-points): 7 s on 16 vCPUs (AMD EPYC).", "Together these used 8.3 vCPU-minutes."]}}